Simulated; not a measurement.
{"formula": "PbBPO5", "space_group": "P3_121", "property": "surface energy and band edges", "of": {"face": "(1 1 -2 1)", "terminations": ["O (out of 3 O), with BO (out of BPO) at 0.77 Å, O at 0.89 Å, PbPO at 1.21 Å, O at 1.42 Å, O at 1.62 Å, Pb (out of PbO) at 2.25 Å and 2 O at 2.43 Å beneath it as cut", "O (out of PbO), with P (out of BPO) at 1.43 Å, O at 1.58 Å, O at 1.83 Å, O at 1.92 Å, 2 O (out of 3 O) at 2.17 Å and O at 2.31 Å beneath it as cut"]}, "method": {"name": "r²SCAN on a slab", "program": "dft"}, "notes": ["The cut isn't flat, but goes round some atoms.", "The cut breaks 18.4 Pb–O (2.53 to 2.86 Å) and 2.2 B–O (1.44 to 1.51 Å) bonds per nm², for the two new faces together.", "The slab's two sides differ, so its energy and stress are their means, and any pair of numbers is in the order of the terminations.", "The slab is bare and stoichiometric. A learned potential (PET-OMat) chose its cut.", "The values leave out spin–orbit coupling.", "The remaining notes are on the crystal's structure and ground state.", "The gap in r²SCAN is typically 20 to 30% too narrow, by our tests.", "With spin–orbit coupling a gap in r²SCAN is usually too narrow, so it needn't be nearer the real one than the gap without."], "caution": "Some of these results are doubtful; see the notes after them.", "structure": {"cell": {"a": 6.929, "c": 6.875}, "sites": [["Pb", "3a", 0.3897, 0, "1/3"], ["B", "3a", 0.902, 0, "1/3"], ["P", "3b", 0.4009, 0, "5/6"], ["O", "3b", 0.9564, 0, "5/6"], ["O", "6c", 0.1381, 0.5824, 0.3102], ["O", "6c", 0.1473, 0.3328, 0.0396]], "relaxed_in": "r²SCAN", "starting_structure": "a calculated one from the Materials Project", "slab": {"atoms": 144, "thickness_A": 18.6, "surface_cell": {"a": 9.76, "b": 9.76, "gamma": 75.9}}}, "values": {"mean_surface_energy_J_per_m2": null, "ionisation_energy_eV": null, "electron_affinity_eV": null}, "ground_state": {"method": "r²SCAN", "program": "dft", "energy_above_hull_meV_per_atom": 0, "magnetic_order": "none"}, "notes_on_the_results": {"notes": ["As cut, the slab has an electric field inside, from a polar cut or from charge that passes between its sides, and it wasn't relaxed. Another termination of this face needn't have one. Such a field tilts a slab's levels, and makes its energy depend on its thickness. So its figures are unreliable, and none is given as a value."], "on_the_method": {"known_error": "None applies, since it gives no value."}}, "run_times": {"this_property": ["The learned potential PET-OMat, first guess at the structure, which DFT may not use (24 atoms): 10 s on 4 vCPUs (AMD EPYC).", "The learned potential PET-OMat, screening and relaxations of candidate slabs, 5 runs (at most 128 atoms): from 3.2 min (1 face) to 15 min (12 faces) on 16 vCPUs, summing to 30 min.", "r²SCAN relaxation in a fixed cell, 4 runs (cell with vacuum): from 22 s (48 atoms, 9 k-points, 8 steps) to 3.9 min (192 atoms, 3 k-points, 14 steps) on 16 vCPUs, summing to 7.0 min.", "r²SCAN single point, 7 runs: from 16 s (24 atoms, 36 k-points) to 70 s (24 atoms, 72 k-points) on 4 vCPUs, summing to 4.2 min.", "r²SCAN single point, 10 runs: from 20 s (72 atoms, 9 k-points, cell with vacuum) to 6.6 min (144 atoms, 36 k-points, cell with vacuum) on 16 vCPUs (AMD EPYC), summing to 22 min.", "r²SCAN single point (120 atoms, 6 k-points, cell with vacuum): 5 s on one H100 GPU.", "r²SCAN single point with band energies, 2 runs (cell with vacuum): 39 s (72 atoms, 9 k-points, bands at 16 k-points) and 5.5 min (192 atoms, 6 k-points, bands at 11 k-points) on 16 vCPUs (AMD EPYC).", "r²SCAN single point with band energies, 2 runs (24 atoms, bands at 1 k-point): 10 s (18 k-points) and 10 s (3×3×3 k-mesh) on 4 vCPUs (AMD EPYC).", "HSE06 single point with band energies (24 atoms, 18 k-points, bands at 2 k-points): 23 s on 16 vCPUs (AMD EPYC).", "HSE06 single point (48 atoms, 4 k-points, cell with vacuum): 36 s on 16 vCPUs (AMD EPYC).", "Together these used 18 vCPU-hours and 5 s of an H100.", "These runs were for 5 cuts of its faces together."]}}